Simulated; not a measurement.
{"formula": "Tl2SeO3", "space_group": "C2/m", "property": "relaxed structure and formation energy", "method": {"name": "r²SCAN+rVV10", "program": "our DFT code", "known_error": "On layered crystals in our tests, it missed measured formation enthalpies by 0.08 eV per atom and volumes by 1.9% on average. Its competing phases and elements may have used any of our builds. Put on one zero, their energies agreed within 0.13 meV per atom in nine of ten, but about one magnetic run in fifty ended in another state."}, "notes": ["A learned potential took the relaxation's first steps, and DFT finished it. No distortion of lower symmetry was looked for, except any that an order of spins or orbitals brings, so the crystal may be unstable against one.", "The values with spin–orbit coupling rest on a further run, with no atom moved. All the others leave it out. In our tests on six compounds, our DFT code and VASP differed by 0.01 eV per atom on average in the coupling's effect on the formation energy.", "The hull is built from a list of measured and predicted phases of these elements, in the same method. Most of those were relaxed by a learned potential and then loosely by DFT, which in a few left the potential's cell as it was.", "Without spin–orbit coupling, which lowers free atoms of Tl, Pb, Bi and Po, the cohesive energy is too high.", "A label such as Tl1 counts that element's sites, in the structure's order.", "The formation energy is relative to hcp Tl, trigonal Se and O₂ molecules.", "The gap in r²SCAN+rVV10 is typically 20 to 30% too narrow, by our tests.", "With spin–orbit coupling a gap in r²SCAN+rVV10 is usually too narrow, so it needn't be nearer the real one than the gap without."], "structure": {"cell": {"a": 12.02, "b": 5.84, "c": 7.246, "beta": 107.17}, "sites": [["Tl", "4i", 0.0236, 0, 0.2321], ["Tl", "4i", 0.3561, 0, 0.1821], ["Se", "4i", 0.294, 0, 0.6746], ["O", "4i", 0.1484, 0, 0.5704], ["O", "8j", 0.1855, 0.2749, 0.1675]], "relaxed_in": "r²SCAN+rVV10", "before_relaxation": {"source": "a calculated one from the Alexandria database", "space_group": "P-1", "cell": {"a": 6.053, "b": 7.139, "c": 7.483, "alpha": 103.04, "beta": 90.52, "gamma": 114.8}, "sites": [["Tl", "2i", 0.0466, 0.0942, 0.2465], ["Tl", "2i", 0.352, 0.7038, 0.1614], ["Se", "2i", 0.2785, 0.5551, 0.6648], ["O", "2i", 0.0828, 0.6063, 0.8168], ["O", "2i", 0.1453, 0.2818, 0.5876], ["O", "2i", 0.4721, 0.3901, 0.181]]}}, "values": {"formation_energy_eV_per_atom": -0.922, "energy_above_hull_meV_per_atom": 14, "cohesive_energy_eV_per_atom": 3.58, "band_gap_eV": 2.6, "gap_is_direct": false, "least_direct_gap_eV": 3.05, "density_g_per_cm3": 7.32, "volume_Å3_per_atom": 20.25, "magnetic_order": "none", "formation_energy_with_spin_orbit_eV_per_atom": -0.868, "band_gap_with_spin_orbit_eV": 2.46, "least_direct_gap_with_spin_orbit_eV": 2.91, "dimensions_of_bonding": 2, "is_polar": false, "nearest_neighbours_Å": {"Se–O": 1.69, "Tl–O": 2.47}, "neighbours": {"Tl1": "4 O (1 at 2.47, 2 at 2.67 and 1 at 2.84 Å) [TlO₄, all to one side, with angles of 74, 80, 85 and 140°]", "Tl2": "4 O (2 at 2.58 and 2 at 2.76 Å) [TlO₄, all to one side, with angles of 57, 75, 77 and 109°]", "Se": "3 O (1 at 1.69 and 2 at 1.71 Å) [SeO₃ trigonal pyramid]", "O1": "1 Se at 1.69 Å and 2 Tl at 2.47 and 2.84 Å", "O2": "1 Se at 1.71 Å and 3 Tl (1 at 2.58, 1 at 2.67 and 1 at 2.76 Å)"}, "shortest_distances_of_other_pairs_Å": {"Tl–Tl": 3.24}, "lowest_mixture_of_other_formulas": [{"formula": "Tl2SeO4", "space_group": "P2_12_12_1", "share_of_atoms": 0.875, "formation_energy_eV_per_atom": -0.934, "structure_is_from": "the Materials Project"}, {"formula": "Tl2Se", "space_group": "P3", "share_of_atoms": 0.125, "formation_energy_eV_per_atom": -0.424, "structure_is_by_analogy": true}], "energy_above_that_mixture_meV_per_atom": -52}, "notes_on_the_results": {"notes": ["The crystal's relaxation began in space group P-1 with 12 atoms in the primitive cell, and ended within 0.03 Å of the higher symmetry of space group C2/m.", "Through its 4 O, Tl1 shares edges with 2 Tl, and corners with 2 Tl (Tl–O–Tl 120°) and 4 Se. Through its 4 O, Tl2 shares edges with 3 Tl and 1 Se, and corners with 2 Tl (Tl–O–Tl 120°) and 2 Se. Through its 3 O, Se shares an edge with 1 Tl, and corners with 6 Tl.", "The strongest bonds, judged by their lengths, form layers, and the shortest contact between those is Tl–O at 2.84 Å.", "The crystal lies 14 meV per atom above another structure of this formula, one from OQMD in space group P2_1/c. That structure has a formation energy of −0.936 eV per atom and 19.3 Å³ per atom, and is listed with 24 atoms in its primitive cell. On its own mesh of k-points, that structure's gap is 2.9 eV in r²SCAN+rVV10.", "No moments survive from a start with parallel spins.", "The band gap is indirect, from Γ to a point near k = (0.98, 0.15, 0). The least direct gap lies at a point near k = (0.53, 0.08, 0.05). Here k is in the reciprocal axes of the conventional cell."]}, "run_times": {"relaxation_and_ground_state": ["The learned potential PET-MAD, first guess at the structure, which DFT may not use (12 atoms): 12 s on 4 vCPUs (AMD EPYC).", "Our DFT code, r²SCAN+rVV10 single point (12 atoms, 48 k-points, spin-polarised): 6 s on 16 vCPUs (AMD EPYC).", "Our DFT code, r²SCAN+rVV10 single point (12 atoms, 36 k-points): 10 s on 4 vCPUs (Intel Xeon).", "Our DFT code, r²SCAN+rVV10 relaxation, 3 runs (12 atoms): from 8 s (48 k-points, 2 steps) to 22 s (180 k-points, 2 steps) on 16 vCPUs (AMD EPYC), summing to 49 s.", "Our DFT code, r²SCAN+rVV10 single point with band energies, 3 runs (12 atoms, 48 k-points): from 6 s (bands at 45 k-points) to 19 s (bands at 52 k-points) on 16 vCPUs, summing to 32 s.", "Our DFT code, r²SCAN+rVV10+SOC single point with band energies, 2 runs (12 atoms, 36 k-points): 10 s (bands at 15 k-points) and 12 s (with a search for the band edges over many further k-points) on 16 vCPUs (AMD EPYC).", "Together these used 31 vCPU-minutes."]}}